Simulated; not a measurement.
{"material": "amorphous Ge₃₅Sn₁₂S₅₃", "family": "infrared chalcogenide glasses", "design": {"base": "S", "second": "Ge", "second_percent": 35, "third": "Sn", "third_percent": 12, "fourth": null, "fourth_percent": 0}, "nominal_atomic_percent": {"Ge": 35.0, "S": 53.0, "Sn": 12.0}, "method": "A learned potential (a NEP) cooled 6 melts of about 100 atoms (starting temperature 1200 K) at 0.7 K/ps, under 0.3 GPa, and another, PET-MAD, annealed them. r²SCAN+rVV10 then relaxed each glass's atoms and volume at 0 K. The melts were cooled under a load, which was chosen to bring six trial glasses near their measured densities. So fast a quench leaves more disorder than a real glass has, and the composition may really crystallise or unmix. VASP then calculated the cells in r²SCAN+rVV10 at one k-point, without spin. A cell counts as relaxed if no force is over 0.15 eV/Å. A learned potential proposes how the ions follow a strain or a field, and directions in which it slides are pinned. That can leave one cell's modulus a fifth too high. The moduli are Voigt's averages, an upper bound. Neighbours are counted within 0.4 Å of the sum of their covalent radii but not across four-membered rings, and their means are over the atoms. The mean bond length averages each kind of bond's median. The formation energy is from the elements' crystals and molecules, whose runs had their own cutoff and k-meshes, with no correction. The electrons' responses are plain r²SCAN's. The spectrum is of independent electrons on a finer mesh, with the empty bands raised by HSE06's shift. Tauc's line is fitted where α is 100,000 to 400,000 per cm. The index is at 1550 nm, from that spectrum alone. The index leaves out the defects' absorption, below the Tauc gap or under 0.25 eV in r²SCAN. A nearly gapless cell's index can be a fifth from the others'.", "check_against_measurements": {"summary": "Against measurements on chalcogenide films and glasses, this method's mean error, and its root-mean-square error in a change, were: density 3% low and 4% (32 cases, and 1 with no value); Young's modulus 14% low and 20% (32 cases); index 7% high and 11% (18 cases); dielectric constant κ 4% high and 24% (8 cases, and 2 with no value); Tauc gap 22% low and 29% (27 cases). Over amorphous materials of all sorts, they were 1% high and 2% for 50 bond lengths, and 1% high and 13% for 53 coordination numbers. Between like materials the Tauc gap did no better than predicting no change. There were too few cases to judge dielectric constant κ. No formation energy or thermal conductivity was compared.", "properties": {"density": {"bar": "met", "least_change_taken_as_resolved": "10%"}, "Young's modulus": {"bar": "missed, with an error in a change of 20%, against a bar of 13% and 44% for predicting no change", "least_change_taken_as_resolved": "22%"}, "refractive index": {"bar": "missed, with an error in a change of 11%, against a bar of 3.5% and 22% for predicting no change", "least_change_taken_as_resolved": "13%"}, "mean bond length": {"bar": "missed, with an error in a change of 2.7% among films, against a bar of 2% and 22% for predicting no change", "least_change_taken_as_resolved": "4%"}, "mean coordination number": {"bar": "missed, with an error in a change of 13% (15% among films), against a bar of 10% and 69% for predicting no change", "least_change_taken_as_resolved": "17%"}}, "failed": {"Tauc gap, between like materials": "an error in a change of 29%, against a bar of 9% and 24% for predicting no change"}}, "remarks": ["Tauc's line is fitted to the cells' mean r²SCAN spectrum of independent electrons, raised by that much, where α is 100,000 to 400,000 cm⁻¹."], "density_g_per_cm3": {"mean": 3.814, "standard_error": 0.026, "cells": 6}, "youngs_modulus_gpa": {"mean": 30.174, "standard_error": 1.147, "cells": 6}, "refractive_index": {"mean": 2.95, "standard_error": 0.039, "cells": 4}, "static_dielectric_constant": {"mean": 18.744, "standard_error": 1.087, "cells": 4}, "tauc_gap_ev": {"mean": 1.178, "standard_error": 0.072, "cells": 4}, "mean_coordination": {"mean": 2.873, "standard_error": 0.017, "cells": 6}, "mean_bond_length_angstrom": {"mean": 2.407, "standard_error": 0.004, "cells": 6}, "formation_energy_ev_per_atom": {"mean": -0.25, "standard_error": 0.003, "cells": 6}, "reuss_lower_bound_on_youngs_modulus_gpa": 27.641, "neighbours": {"Ge": {"Ge": {"number": 0.676, "median_distance_angstrom": 2.52}, "S": {"number": 2.814, "median_distance_angstrom": 2.297}, "Sn": {"number": 0.095, "median_distance_angstrom": 2.838}}, "S": {"Ge": {"number": 1.858, "median_distance_angstrom": 2.297}, "Sn": {"number": 0.563, "median_distance_angstrom": 2.676}}, "Sn": {"Ge": {"number": 0.278, "median_distance_angstrom": 2.838}, "S": {"number": 2.486, "median_distance_angstrom": 2.676}, "Sn": {"number": 0.028, "median_distance_angstrom": 3.021}}}, "spectrum": {"note": "Near and below the gap it includes the defect states that so fast a quench leaves.", "photon_energy_ev": [0.2, 0.7, 1.2, 1.7, 2.2, 2.7, 3.2, 3.7, 4.2], "epsilon_2": [0.0, 0.0, 1.061, 2.023, 3.397, 4.842, 6.328, 7.679, 9.12]}, "notes_on_the_results": {"remarks": ["HSE06's highest filled and lowest empty levels at Γ, which may be a defect's, lie 0.96, 1.05, 1.53, 1.46 eV apart in the cells. It puts the six levels on each side of the gap 0.42 eV further apart, on average, than r²SCAN does.", "The cells' own indices are 2.975, 3.017, 2.968, 2.836, and those cells' mean density is 3.786 g/cm³."]}, "run_times": ["melt and quench on a learned NEP in LAMMPS, and an anneal on PET-MAD-S 1.6, 6 runs (100 atoms): 1,233 to 1,385 s each on 4 vCPUs (Intel Xeon).", "r²SCAN+rVV10 relaxation in VASP, 6 runs (100 atoms): 643 to 1,353 s each on 16 vCPUs (AMD EPYC).", "r²SCAN response to a field in VASP, 4 runs (100 atoms): 1,093 to 2,224 s each on 16 vCPUs (AMD EPYC, Intel Xeon).", "r²SCAN+rVV10 force constants in VASP, 4 runs (100 atoms): 337 to 765 s each on 16 vCPUs (AMD EPYC, Intel Xeon).", "r²SCAN+rVV10 elastic constants in VASP, 6 runs (100 atoms): 909 to 1,121 s each on 16 vCPUs (AMD EPYC, Intel Xeon).", "HSE06 levels in VASP, 4 runs (100 atoms): 138 to 397 s each on 16 vCPUs (AMD EPYC).", "r²SCAN optical spectrum in VASP, 4 runs (100 atoms): 415 to 881 s each on 16 vCPUs (AMD EPYC, Intel Xeon)."]}